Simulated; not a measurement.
{"formula": "KLiMn2Si4O12", "space_group": "C2/m", "property": "dielectric response", "method": {"name": "r²SCAN+U (U = 1.7 eV on Mn) finite displacements for the vibrations and the Born charges, by forces and Berry phases, and HSE06 perturbation theory for the electronic permittivity, at 0 K, in its magnetic order", "program": "dft", "known_error": "In our tests of this method on magnetic insulators in which HSE06 gave a value, most of them with a U, the electronic permittivity was typically 5% from the measured one (12 crystals, whose mean errors reached 10%), and the static one typically 7% (15, many measured at room temperature, whose mean errors reached 21%)."}, "notes": ["Perturbation theory here doesn't take r²SCAN with spin, so the electronic permittivity is HSE06's, on the same structure.", "The indices and the reflectance, at normal incidence, hold well below the gap and above the vibrations, and the polarisability is by Clausius and Mossotti's relation. A single permittivity is a mean over directions, and the single index and the reflectance follow from the mean electronic permittivity. The principal indices are listed lowest first, and the birefringence is their spread.", "Tensors have x along a and y in the plane of a and b, and a Born tensor is that of the atom at its site's listed position, with a row for each direction of the field. An element's sites are numbered in the structure's order.", "The listed frequencies are harmonic, at Γ and transverse, with each degenerate set given once. Stability away from Γ wasn't calculated.", "The remaining notes are on the crystal's structure and ground state.", "In our tests on oxides, the gap in r²SCAN with a U missed measured ones by 0.5 eV on average, and was about as often too wide as too narrow.", "r²SCAN+U can choose the wrong magnetic order, or give one to a crystal that really has none."], "structure": {"cell": {"a": 5.296, "b": 8.93, "c": 10.081, "beta": 97.83}, "sites": [["K", "2a", 0, 0, 0], ["Li", "2d", 0, 0.5, 0.5], ["Mn", "4h", 0, 0.1528, 0.5], ["Si", "8j", 0.0621, 0.3296, 0.2268], ["O", "4i", 0.1098, 0, 0.3969], ["O", "4i", 0.4528, 0, 0.8318], ["O", "8j", 0.106, 0.3212, 0.386], ["O", "8j", 0.2043, 0.2495, 0.8395]], "relaxed_in": "r²SCAN+U (U = 1.7 eV on Mn)", "starting_structure": "a measured one from the Crystallography Open Database"}, "values": {"static_permittivity": 7.43, "electronic_permittivity": 2.83, "ionic_permittivity": 4.6, "refractive_index": 1.68, "principal_refractive_indices": [1.614, 1.664, 1.765], "birefringence": 0.151, "reflectance_below_the_gap": 0.065, "electronic_polarisability_Å3_per_formula_unit": 21.4, "static_permittivity_tensor": [[8.62, 0, 0.59], [0, 7.4, 0], [0.59, 0, 6.26]], "electronic_permittivity_tensor": [[2.75, 0, -0.05], [0, 3.11, 0], [-0.05, 0, 2.62]], "born_charges_e": [{"site": "K", "mean": 1.32, "tensor": [[1.18, 0, -0.06], [0, 1.2, 0], [-0.01, 0, 1.58]]}, {"site": "Li", "mean": 1.04, "tensor": [[1.25, 0, 0.11], [0, 1.23, 0], [-0.13, 0, 0.64]]}, {"site": "Mn", "mean": 2.58, "tensor": [[2.43, 0, 0.1], [0, 3.54, 0], [-0.02, 0, 1.78]]}, {"site": "Si", "mean": 3.28, "tensor": [[3.42, -0.03, -0.01], [-0.04, 3.36, -0.44], [0, -0.01, 3.05]]}, {"site": "O1", "mean": -1.43, "tensor": [[-1.29, 0, 0.12], [0, -1.98, 0], [0.15, 0, -1.01]]}, {"site": "O2", "mean": -1.82, "tensor": [[-1.16, 0, 0.02], [0, -2.9, 0], [0, 0, -1.39]]}, {"site": "O3", "mean": -1.77, "tensor": [[-1.65, -0.26, -0.12], [-0.4, -1.83, 0.58], [-0.03, 0.28, -1.84]]}, {"site": "O4", "mean": -1.76, "tensor": [[-2.36, 0.64, -0.01], [0.58, -1.47, 0.02], [-0.01, 0, -1.46]]}], "infrared_active_frequencies_cm-1": [76, 93, 95, 99, 133, 145, 203, 242, 275, 288, 292, 338, 352, 376, 397, 426, 443, 456, 482, 503, 587, 630, 697, 754, 759, 961, 962, 979, 1024, 1089], "permittivity_that_each_adds": [0.53, 0.08, 0.34, 0.71, 0.04, 0.03, 0.06, 0.17, 0.22, 0.35, 0.0, 0.09, 0.01, 0.15, 0.06, 0.08, 0.31, 0.41, 0.07, 0.13, 0.12, 0.08, 0.02, 0.0, 0.0, 0.19, 0.04, 0.13, 0.15, 0.02], "other_optical_frequencies_cm-1": [84, 92, 96, 185, 201, 219, 233, 275, 299, 330, 341, 374, 402, 438, 444, 490, 492, 512, 616, 698, 768, 775, 955, 960, 978, 1087, 1123], "highest_polar_longitudinal_frequency_cm-1": 1124}, "measured": ["Measured: refractive index 1.636 (norrishite 1M, single crystal, at 589 nm, least principal value).", "Measured: refractive index 1.687 (norrishite 1M, single crystal, at 589 nm, middle principal value)."], "ground_state": {"method": "r²SCAN+U", "program": "dft", "energy_above_hull_meV_per_atom": 0, "magnetic_order": "antiferromagnetic"}, "notes_on_the_results": {"notes": ["Of the 4.60 that the ions add to the mean permittivity, 0.71 comes from the vibration at 99 cm⁻¹ (kinetic energy 84% K), 0.53 from that at 76 cm⁻¹ (80% K and 16% O) and 0.41 from that at 456 cm⁻¹ (73% O and 21% Si). The polar vibrations' mean frequency, weighted by what each adds and taken over inverse squares, is 141 cm⁻¹.", "The lowest optical vibration's kinetic energy is 80% K and 16% O, and the highest one's 56% O and 44% Si.", "The structure's symmetry forbids piezoelectricity.", "For comparison, the crystal was relaxed again and calculated wholly in PBEsol, with a U of 3.9 eV on Mn. Its volume there is 1.1% larger. Its gap on the k-mesh is then 2.67 eV. That gives a mean electronic permittivity of 3.09 and a static one of 8.61, with the lowest vibration at 60 cm⁻¹. That relaxation, and any run in PBEsol with phonons or Berry phases, count in this record's times, but not in its values."]}, "run_times": {"this_property": ["r²SCAN+U finite-difference Γ-point phonons with their ground state (20 atoms, 60 k-points, spin-polarised): 11 min on 16 vCPUs (Intel Xeon).", "r²SCAN+U single point with Berry-phase polarisation, 35 runs (20 atoms, 108 k-points, spin-polarised): 14 to 44 s each on 16 vCPUs, summing to 13 min.", "HSE06 single point (20 atoms, 24 k-points, spin-polarised): 3.1 min on 16 vCPUs (AMD EPYC).", "HSE06 DFPT permittivity and Born charges with their ground state (20 atoms, 24 k-points, further k-points of its own for the field's response, spin-polarised): 4.7 min on 32 vCPUs (AMD EPYC).", "PBEsol+U single point, 4 runs (20 atoms, spin-polarised): from 13 s (32 k-points, light settings) to 24 s (45 k-points) on 4 vCPUs (AMD EPYC), summing to 72 s.", "PBEsol+U single point (20 atoms, 168 k-points, spin-polarised): 18 s on 16 vCPUs (AMD EPYC).", "PBEsol+U search for the lowest filling of the orbitals, 2 runs (20 atoms, 12 k-points, spin-polarised, light settings): 10 to 13 s each on 4 vCPUs (AMD EPYC).", "PBEsol+U relaxation (20 atoms, 45 k-points, spin-polarised, 11 steps): 29 s on 16 vCPUs (AMD EPYC).", "PBEsol+U single point with band energies, 3 runs (20 atoms, 168 k-points, spin-polarised): from 25 s (bands at 53 k-points) to 48 s (bands at 94 k-points) on 16 vCPUs (AMD EPYC), summing to 1.7 min.", "PBEsol+U DFPT Γ-point phonons, permittivity and Born charges with their ground state (20 atoms, 60 k-points, further k-points of its own for the field's response, spin-polarised): 97 s on 16 vCPUs (AMD EPYC).", "Together these used 11 vCPU-hours."]}}